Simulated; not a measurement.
{"step": "Al(Me-amd)Cl2* → AlCl2* + Me-amd*", "abbreviations": {"Me-amd": "N,N'-dimethylacetamidinate, C4H9N2"}, "face": "θ-CuAl₂(101)", "about": "Part of a network of reactions for the thermal atomic layer deposition of CuAl2 on itself. The slab was cut from the crystal at rev-vdW-DF2's lattice (a = 6.044, c = 4.870 Å), and is 6.3 Å thick, with its lowest 42% of atoms held and Al and Cu outermost. In rev-vdW-DF2 its surface energy is 20% above that of the lowest face that was tried, (001), at chemical potentials midway between those of the film's equilibria with its two neighbouring solids. In rev-vdW-DF2's tests of this slab with Cl, CO and an adatom, a finer k-mesh than the energies' moved an energy of adsorption by up to 0.03 eV (2.5%), a wider cell (where the site was the same) by 0.01 eV (1.1%), and more held layers by 0.11 eV (10.4%), where the percentages are of those energies' mean size. By rev-vdW-DF2's static energies this ending would take up more Al even at the film's Al-poor limit, so a lone fragment here binds to a face that would probably be partly covered. The film is taken to be this form of the crystal, though it may grow in another, or be amorphous.", "method": "Plane-wave PAW DFT in our DFT code. rev-vdW-DF2 made the structures and vibrations, from starts that learned potentials proposed, and r²SCAN+rVV10, optB88-vdW and RPBE are single points on those structures. optB88-vdW is close kin to rev-vdW-DF2, so their agreement shows little, and RPBE has no dispersion, so it binds large fragments too weakly. A star marks what is adsorbed. Each fragment is alone in its cell on a clean face, where a film that grows is crowded and rough. Energies are electronic, with no zero-point energy unless they say so. The slab is Al48Cu24, with its lowest 30 atoms held, in a cell of 1.41 nm² by 25 Å, with a dipole correction. Its k-mesh is 2×2 shifted for structures and 3×3 shifted for energies, which are extrapolated from a Gaussian smearing of 0.2 eV. Each energy had a search for lower electronic states. rev-vdW-DF2's also tested for a magnet, and the other methods have spin only where it found one. Wavenumbers are with the slab held still, so by the reduced mass the stretch of a bond to one of its atoms is too low, by up to about half where that atom is much the lighter. Reactants and products are each at their lowest found, and apart, from runs that aren't among those timed here. Free molecules and solids were relaxed in rev-vdW-DF2 too, in cells and meshes of their own, and each method has one cutoff for them and the slab. Atoms count as bonded within 1.22 times the sum of their covalent radii plus 0.1 Å, and hollows of different stacking aren't told apart.", "search": "The learned potential PET-MAD began 32 scans, and refined the lowest, which it also tried at 24 other places. Another learned potential climbed from 32 copies of the lowest tops. DFT tried 4 of the lowest paths, and a lower one may exist. Moves between sites and conformers are taken to be faster than the step. One calculator jumped between all these structures, which is the likely cause of any warning on its trajectory's energy.", "known_errors": ["Against 15 barriers of small molecules on Ru, Rh, Ir and NiAl, derived from measurements (three are those of functionals that match molecular beams, one of them RPBE), the mean absolute error was 0.41 eV (46% of the mean size) in rev-vdW-DF2, 0.50 (55%) in r²SCAN+rVV10, 0.35 (39%) in optB88-vdW and 0.16 (18%) in RPBE. On average rev-vdW-DF2 put the 7 from the gas 0.56 eV (77%) too low, the 5 splittings on the surface 0.29 eV (31%) too low and the 3 recombinations 0.28 eV (22%) too high. In rev-vdW-DF2, 29 differences between them of over 0.2 eV (0.87 on average) were 58% off, and 86% had the right sign. So rev-vdW-DF2 missed our pass mark (0.2 eV and 25%, with differences under 50% off and 85% right in sign). RPBE met it. Trends between faces are barely tested. No measured case had a halogen, a precursor or a large ligand, or was on Mo or a silicide.", "In all 26 whole reactions that were checked against tabulated enthalpies (of metal halides, carbonyls and RuO₄), all four methods put the way from the gaseous precursor to the film too far uphill, by a mean 1.6 to 1.9 eV a molecule (47% to 57% of the mean size). Their spread doesn't show this error, and how it's shared among the steps is unknown.", "A random 162 steps were searched again on PET-MAD alone, about three times as hard and from another seed. In rev-vdW-DF2 its top was over 0.1 eV lower (about 14% of a typical barrier) in 24, and that much higher in 11. Only 10 of the lower ones were converged saddles that lead to the products, and those were at most 0.5 eV lower.", "As a test of the program alone, VASP made r²SCAN+rVV10 single points on the same structures for 1099 steps of smaller fragments without spin. Its barriers differed from our DFT code's by a mean 0.004 eV (0.6% of their mean size), and by at most 0.03."], "outcome": "The top is a saddle that was converged on DFT's forces, with a negative curvature along its mode. DFT relaxations from its two sides gave the structures before and after it. Those could stop at 0.05 eV/Å, so either may be a shelf and no true minimum.", "top_above_the_reactants_eV": {"rev-vdW-DF2": 0.27, "r²SCAN+rVV10": 0.31, "optB88-vdW": 0.29, "RPBE": 0.37, "range": "0.10 eV, 32% of their mean size (0.04 eV without RPBE)"}, "top_above_the_free_molecule_eV": {"rev-vdW-DF2": -1.25, "r²SCAN+rVV10": -1.49, "optB88-vdW": -1.33, "RPBE": 0.29, "range": "1.78 eV, 163% of their mean size (0.24 eV without RPBE)", "signs": "differ, but only by RPBE's"}, "reaction_energy_eV": {"rev-vdW-DF2": 0.44, "r²SCAN+rVV10": 0.6, "optB88-vdW": 0.47, "RPBE": 0.29, "range": "0.31 eV, 69% of their mean size (0.16 eV without RPBE)", "signs": "agree"}, "rates": {"about": "By transition-state theory, at kT/h over the highest in free energy of the top and the two sides, with no tunnelling, diffusion or count of equivalent paths. Where two fragments meet, a constant is per site, and is to be multiplied by both coverages. The adsorbate's atoms vibrate harmonically on a rigid slab, with imaginary modes and those under 50 cm⁻¹ raised to that, which understates the entropy of what is loosely bound.", "°C": [200, 300, 400], "forward": {"rev-vdW-DF2_zero_point_change_to_the_top_eV": -0.02, "rev-vdW-DF2_prefactor_over_the_top_at_300_°C_per_s": "3.2e+12", "log10_rate_constant_per_s": {"rev-vdW-DF2": [8.5, 9.4, 10.1], "r²SCAN+rVV10": [6.8, 8.0, 8.9], "optB88-vdW": [8.2, 9.1, 9.8], "RPBE": [8.8, 9.4, 9.9], "range": [2.0, 1.4, 1.2], "range_without_RPBE": [1.7, 1.4, 1.2]}}, "backward": {"rev-vdW-DF2_zero_point_change_to_the_top_eV": -0.02, "rev-vdW-DF2_prefactor_over_the_top_at_300_°C_per_s": "2.2e+12", "log10_rate_constant_per_s": {"rev-vdW-DF2": [13.0, 13.1, 13.1], "r²SCAN+rVV10": [13.0, 13.1, 13.1], "optB88-vdW": [13.0, 13.1, 13.1], "RPBE": [11.7, 11.8, 11.9], "range": [1.3, 1.3, 1.2], "range_without_RPBE": [0.0, 0.0, 0.0]}}, "from_the_gas": {"about": "Of an ideal gas that is trapped at every collision, and then either leaves or takes this step, on 15 sites a nm².", "collisions_per_site_and_s_at_10_Pa": [6000.0, 5400.0, 5000.0], "log10_chance_per_collision": {"rev-vdW-DF2": [0.0, 0.0, 0.0], "r²SCAN+rVV10": [0.0, 0.0, 0.0], "optB88-vdW": [0.0, 0.0, 0.0], "RPBE": [-10.3, -9.6, -9.1], "range": [10.3, 9.6, 9.1], "range_without_RPBE": [0.0, 0.0, 0.0]}}}, "in_rev-vdW-DF2": {"apart": {"Al(Me-amd)Cl2*": "Al to 2 Al and 1 Cu; N to 1 Al; Cl to 1 Al", "AlCl2*": "Al to 1 Al and 1 Cu; Cl to 1 Al", "Me-amd*": "N to 1 Al (×2)"}, "along_the_path": {"before": {"eV_against_the_top_on_the_structures_mesh": -0.1, "parting_Al1–N12_Å": 2.08, "bonded": "Al to 1 Al and 1 Cu; N to 1 Al (×2); C to 1 Al"}, "top": {"eV_against_the_top_on_the_structures_mesh": 0.0, "parting_Al1–N12_Å": 2.65, "bonded": "Al to 2 Al and 1 Cu; N to 1 Al (×2); C to 1 Al"}, "after": {"eV_against_the_top_on_the_structures_mesh": -0.09, "parting_Al1–N12_Å": 3.49, "bonded": "Al to 1 Al and 1 Cu; N to 1 Al and 1 Cu; C to 1 Al; N to 1 Al"}}, "at_the_top": {"bonds_to_the_slab_Å": {"Al1–Cu(s)": [2.34], "Al1–Al(s)": [3.01, 3.12], "N6–Al(s)": [2.01], "C7–Al(s)": [2.44], "N12–Al(s)": [2.01]}, "own_bonds_Å": {"C2–N6": 1.46, "N6–C7": 1.34, "C7–C8": 1.49, "C7–N12": 1.35, "N12–C13": 1.46, "Al1–Cl17": 2.15, "Al1–Cl18": 2.15}, "bader_charge_e": -0.56, "bader_charges_e": {"Al1": 1.99, "C2": 0.33, "N6": -1.35, "C7": 0.96, "C8": 0.01, "N12": -1.4, "C13": 0.33, "Cl17": -0.82, "Cl18": -0.82}, "work_function_eV": {"clean": 4.6, "with_it": 4.33}, "d_band_centre_of_the_bonded_atoms_when_clean_eV": -3.3, "largest_move_of_a_slab_atom_Å": 0.39, "wavenumbers_cm-1": "107i 31 46 58 82 87 97 101 111 128 157 165 171 190 203 228 235 298 323 337 449 489 541 557 587 790 930 1004 1040 1086 1093 1112 1133 1194 1341 1357 1385 1407 1411 1419 1427 1431 1435 1460 1487 2907 2912 2952 2979 2981 2991 3005 3013 3067", "structure_Å": "Al1 0.00 0.00 1.95; C2 0.59 -4.42 2.04; H3 -0.12 -4.12 2.82; H4 1.23 -5.24 2.42; H5 0.02 -4.82 1.20; N6 1.37 -3.29 1.57; C7 2.03 -2.51 2.44; C8 2.40 -2.89 3.83; H9 2.14 -3.93 4.05; H10 3.48 -2.75 3.98; H11 1.87 -2.24 4.55; N12 2.30 -1.31 1.89; C13 3.30 -0.45 2.50; H14 4.32 -0.85 2.35; H15 3.26 0.55 2.04; H16 3.12 -0.32 3.58; Cl17 -0.90 -1.28 3.42; Cl18 0.79 1.78 2.86; Cu(s) -0.38 -0.36 -0.33; Al(s) -1.79 1.67 0.00; Al(s) 1.49 -1.88 0.14"}}, "notes": ["No barrier was sought between the gas and its adsorbed state.", "In rev-vdW-DF2, r²SCAN+rVV10, optB88-vdW the top lies below the reactants or the products, so the barrier is only the rise to the higher of those."], "notes_on_the_results": {"doubts": ["The minimum just after the top lies 0.32 eV below the products apart, so the way back from there is that much higher."]}, "run_times": ["a search for a fragment's poses with the learned potential PET-MAD (90 atoms): 746 s on 16 vCPUs (Intel Xeon).", "a search for a step's saddles with the learned potential PET-MAD (90 atoms): 964 s on 16 vCPUs (AMD EPYC).", "rev-vdW-DF2 search for a saddle and its ends in our DFT code, with the learned potential PET-MAD choosing the steps, 2 runs (90 atoms): 352 to 512 s each on 16 vCPUs (AMD EPYC).", "rev-vdW-DF2 relaxation of a slab in our DFT code (72 atoms): 53 s on 16 vCPUs (Intel Xeon).", "rev-vdW-DF2 single point on a slab in our DFT code, with a search for lower electronic states, 3 runs (72 to 90 atoms): 18 to 519 s each on 16 vCPUs (AMD EPYC, Intel Xeon).", "r²SCAN+rVV10 single point on a slab in our DFT code, with a search for lower electronic states, 2 runs (72 to 90 atoms): 195 to 322 s each on 16 vCPUs (Intel Xeon).", "optB88-vdW single point on a slab in our DFT code, with a search for lower electronic states, 2 runs (72 to 90 atoms): 32 to 46 s each on 16 vCPUs (AMD EPYC, Intel Xeon).", "RPBE single point on a slab in our DFT code, with a search for lower electronic states, 2 runs (72 to 90 atoms): 27 to 57 s each on 16 vCPUs (AMD EPYC, Intel Xeon).", "searches for saddles and their ends with a learned potential, and not DFT (90 atoms): 28 s on one shared H100.", "rev-vdW-DF2 force constants of an adsorbate by finite differences in our DFT code, 3 runs (90 atoms): 1,011 to 1,784 s each on 16 vCPUs (Intel Xeon)."]}